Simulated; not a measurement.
{"formula": "SrPt2Sb2", "space_group": "P4/nmm", "property": "orbital make-up of the electronic states", "method": {"name": "r²SCAN, with Löwdin's projections of the states", "program": "our DFT code", "known_error": "In our tests on 61 crystals, our DFT code and VASP agreed within 0.05 eV on a centre and 1 point on a share nine times in ten, but another choice of orbitals often changes a share by 10 to 60% of itself, and typically moves a centre by 0.1 eV, or by 0.3 for an early metal's d and 0.7 for a metal's p."}, "notes": ["Our DFT code projects the states on free atoms' orbitals, made orthogonal by Löwdin's method, and our own script averages over energy, so counts and shares are approximate.", "A shell's centre is the mean energy of the middle 80% of its filled states, over all its element's atoms, and its marks are the means around their 10% and 90% points. Its count includes its share of the bonds, so a formally empty shell has one too.", "Energies are from the Fermi level, and states are counted down to −12 eV, or −17 for Sb 5s and Sb 5p. A shell may have gaps between its marks, so its centre is a mean and needn't be a level. Weight in a distant band can pull a mark far out, and the centre too.", "Densities of states are of both spins, and are converged to about 5%, except beside narrow peaks and in dips. Those at the Fermi level are averaged over about 0.1 eV, so beside a steep edge they take in its tail.", "The rest of the states lies in shells that aren't named, such as most elements' outer s, or in no orbital, as between the atoms. Most metals' empty p shells aren't projected on, so their neighbours' counts and shares take in part of that weight.", "The empty d shell of Sr is projected on for the shares, and not for the counts.", "The d shell of Sr is wide enough to take in part of the neighbours' states, so its weight at the Fermi level can be too high.", "These states are calculated without spin–orbit coupling, which would split Pt 5d and Sb 5p."], "structure": {"origin_choice": 2, "cell": {"a": 4.71, "c": 10.55}, "sites": [["Sr", "2c", 0.25, 0.25, 0.2402], ["Pt", "2a", 0.75, 0.25, 0], ["Pt", "2c", 0.25, 0.25, 0.6239], ["Sb", "2b", 0.75, 0.25, 0.5], ["Sb", "2c", 0.25, 0.25, 0.8743]], "relaxed_in": "r²SCAN", "starting_structure": "a calculated one from the Materials Cloud three-dimensional crystals database, as copied in the data set Massive Atomic Diversity"}, "values": {"filled_shells": {"Pt 5d": {"electrons_per_atom": 9.2, "centre_eV": -3.54, "lower_mark_eV": -5.3, "upper_mark_eV": -1.6}, "Sb 5s": {"electrons_per_atom": 1.7, "centre_eV": -9.93, "lower_mark_eV": -11.6, "upper_mark_eV": -3.0}, "Sb 5p": {"electrons_per_atom": 3.6, "centre_eV": -3.9, "lower_mark_eV": -6.3, "upper_mark_eV": -0.7}}, "states_at_the_fermi_level_per_eV_per_atom": 0.51, "mean_states_per_eV_per_atom_in_ranges_from_the_fermi_level": {"−1.5 to 0 eV": 0.53, "−0.3 to 0 eV": 0.54, "0 to 0.3 eV": 0.4, "0 to 1.5 eV": 0.34}, "shares_at_the_fermi_level_percent": {"Sb 5p": 38, "Pt 5d": 30, "Sr 4d": 16, "Sb 5s": 6, "the rest": 10}, "states_at_the_fermi_level_per_eV_per_atom_of_its_element": {"Sr 4d": 0.4, "Pt 5d": 0.38, "Sb 5s": 0.078, "Sb 5p": 0.48}}, "ground_state": {"method": "r²SCAN", "program": "our DFT code", "energy_above_hull_meV_per_atom": 2, "magnetic_order": "none"}, "notes_on_the_results": {"notes": ["Within 1.5 eV of the Fermi level the density of states, per eV and atom and averaged over about 0.1 eV, is highest (0.77) at −1.10 eV. It stays above half of that from −1.48 to +0.18 eV. Within 1.5 eV of the Fermi level it is lowest (0.27) at +0.55 eV."]}, "run_times": {"this_property": ["Our DFT code, r²SCAN single point with density of states, 2 runs (10 atoms, 256 k-points, 1,372-point k-mesh for the density of states): 13 to 21 s each on 16 vCPUs (AMD EPYC).", "Of these, the runs added for the analysis of the shells (methods run: r²SCAN) used 5.6 vCPU-minutes.", "Of these, the runs added for the analysis of the Fermi level (methods run: r²SCAN) used 3.5 vCPU-minutes.", "A calculation may also rest on runs that weren't added for it."]}}